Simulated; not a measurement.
{"formula": "CsTi(SO4)2", "space_group": "P-1", "property": "effective masses", "method": {"name": "r²SCAN+U without spin–orbit coupling or phonons, as the bare bands' conductivity masses, averaged over each edge's carriers at 300 K", "program": "The DFT code and BoltzTraP2 26.3.1"}, "notes": ["A carrier's mass is the harmonic mean over directions.", "The distance to the next band is the least at one k-point, among the states within 0.1 eV of the edge.", "A density-of-states mass is that of one band with both spins which would hold as many carriers.", "The moments are held in their order, which a real crystal may have lost at 300 K. Another order, even of nearly the same energy, can halve or double a heavy mass.", "Values are capped at 50 mₑ. A heavier mass is only rough, and the interpolation's noise can make it far too light.", "These masses can depend strongly on the U, and with the same U two codes differed by a quarter in one of our tests. Real carriers in such a crystal may hop as small polarons, which are left out.", "Coordinates of k are in the reciprocal axes of the conventional cell.", "The remaining notes are on the crystal's structure and ground state.", "r²SCAN+U can choose the wrong magnetic order, or give one to a crystal that really has none.", "A U can give moments to a compound with one d electron that really has none, as it does the metal SrVO₃, and VO₂, whose ions really pair.", "With a U, an order of the d orbitals can distort a crystal far more than it really does."], "caution": "Some of these results are doubtful; see the notes after them.", "values": {"electron_mass_mₑ": 10, "electron_masses_by_direction_mₑ": {"at 5° from a": 3.8, "at 5° from the normal to the ac plane": 34, "along c": "over 50"}, "electron_density_of_states_mass_mₑ": 9.5, "effective_density_of_conduction_states_at_300_K_per_cm3": 7.3e+20, "conduction_bottom_at": "zone-boundary point k = (0, 0.5, 0)", "distance_to_the_next_conduction_band_of_its_spin_eV": 0.03, "distance_to_the_conduction_bottom_of_the_other_spin_eV": 0.63, "hole_mass_mₑ": 14, "hole_masses_by_direction_mₑ": {"at 6° from the normal to the ac plane": 6.1, "at 6° from a": 21, "along c": "over 50"}, "hole_density_of_states_mass_mₑ": 8.5, "effective_density_of_valence_states_at_300_K_per_cm3": 6.2e+20, "valence_top_at": "zone-boundary point k = (0, 0.5, −0.5)", "distance_to_the_next_valence_band_of_its_spin_eV": 2.3, "distance_to_the_valence_top_of_the_other_spin_eV": 2.37}, "structure": {"cell": {"a": 4.956, "b": 4.969, "c": 8.821, "alpha": 89.94, "beta": 89.53, "gamma": 60.67}, "sites": [["Cs", "1a", 0, 0, 0], ["Ti", "1b", 0, 0, 0.5], ["S", "2i", 0.3411, 0.3305, 0.3048], ["O", "2i", 0.0927, 0.2709, 0.365], ["O", "2i", 0.2945, 0.6268, 0.3669], ["O", "2i", 0.3304, 0.3393, 0.1404], ["O", "2i", 0.3541, 0.9235, 0.645]], "relaxed_in": "r²SCAN+U (U = 1.4 eV on Ti)", "starting_structure": "a calculated one, made by putting other elements into a structure from the Materials Project or the Crystallography Open Database and relaxing it with the learned potential PET-OMat"}, "ground_state": {"method": "r²SCAN+U", "program": "dft", "energy_above_hull_meV_per_atom": 0, "magnetic_order": "ferromagnetic", "kind_of_order_is_decided_in_this_method": false}, "notes_on_the_results": {"notes": ["The conduction band comes within 0.02 eV of its bottom at the zone-boundary point k = (0, 0.5, −0.5) too.", "Electrons, whose edge lies at the zone-boundary point k = (0, 0.5, 0): 3.80 mₑ at 5° from a, 34.5 at 5° from the normal to the ac plane and 950 along c, with a harmonic mean of 10.2. Their band comes within 0.02 eV of that edge at the zone-boundary point k = (0, 0.5, −0.5), where the gap counts as direct. Their density-of-states mass, that of one band with both spins which would hold as many carriers as all their valleys do, is 9.50 mₑ. At the edge's own wavevector, the next band of its spin lies 0.34 eV higher. Among the states within 0.1 eV of the edge, that vertical distance falls to about 0.03 eV. The other spin's edge lies about 0.63 eV higher.", "Holes, whose edge lies at the zone-boundary point k = (0, 0.5, −0.5): 6.14 mₑ at 6° from the normal to the ac plane, 20.9 at 6° from a and 1900 along c, with a harmonic mean of 14.2. Their density-of-states mass, that of one band with both spins which would hold as many carriers as all their valleys do, is 8.50 mₑ. At the edge's own wavevector, the next band of its spin lies 2.42 eV lower. Among the states within 0.1 eV of the edge, that vertical distance falls to about 2.30 eV. The other spin's edge lies about 2.37 eV lower.", "The remaining notes are on the crystal's structure and ground state.", "The crystal's relaxation began in space group P-3 with 12 atoms in the primitive cell, and didn't keep that symmetry.", "The magnetic order is undecided, since the lowest states are too close to rank with confidence."], "on_the_method": {"known_error": "We have no test on magnets or on bands as narrow as its electrons' and holes', whose masses depend strongly on the functional and the U, and whose real carriers often hop as small polarons."}}, "run_times": {"this_property": ["r²SCAN+U single point with band energies, 4 runs (12 atoms, 256 k-points, spin-polarised): from 12 s (bands at 146 k-points) to 39 s (bands at 320 k-points) on 16 vCPUs, summing to 1.7 min.", "BoltzTraP2, band interpolation and Boltzmann transport (12 atoms, 3 bands, 413 irreducible k-points): 4 s on 4 vCPUs (AMD EPYC).", "Together these used 27 vCPU-minutes."]}}